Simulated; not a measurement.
{"formula": "Na2NbS3", "space_group": "P-1", "property": "Bader charges", "method": {"name": "r²SCAN, with Bader's analysis of the density", "program": "our DFT code", "known_error": "In our tests on over 100 crystals, our DFT code's and VASP's mean charges of an element differed by 0.01 e in the median, and by about 0.3 e at most, in perchlorates, where our DFT code's match a calculation with all the electrons."}, "notes": ["Sites are numbered by element in the order of the structure's list, and are given only where an element's atoms differ by 0.05 e or more.", "A Bader charge is not an oxidation state: in a salt it's usually smaller, and in an alloy it also counts how the atoms share the space.", "Our own script averages the atoms' charges, and gives any maximum of the density on a bond between two like atoms of a non-metal or metalloid to those atoms."], "structure": {"cell": {"a": 6.395, "b": 6.408, "c": 6.984, "alpha": 82.4, "beta": 71.13, "gamma": 61.32}, "sites": [["Na", "1a", 0, 0, 0], ["Na", "1f", 0.5, 0, 0.5], ["Na", "2i", 0.1353, 0.6952, 0.5029], ["Nb", "2i", 0.3589, 0.3631, 0.002], ["S", "2i", 0.0612, 0.3722, 0.7903], ["S", "2i", 0.3025, 0.9903, 0.2084], ["S", "2i", 0.4359, 0.6427, 0.7598]], "relaxed_in": "r²SCAN", "starting_structure": "a calculated one from the Alexandria database"}, "values": {"mean_charges_e": {"Na": 0.86, "Nb": 1.86, "S": -1.19}, "charges_of_unlike_sites_e": {"S1": -1.2, "S2": -1.23, "S3": -1.15}, "mean_basin_volumes_Å3": {"Na": 8.8, "Nb": 13.1, "S": 29.3}}, "ground_state": {"method": "r²SCAN", "program": "our DFT code", "energy_above_hull_meV_per_atom": 40, "magnetic_order": "none"}, "notes_on_the_results": {"notes": ["The remaining notes are on the crystal's structure and ground state.", "At its size, the gap in r²SCAN is typically 20 to 40% too narrow, by our tests, and can be under half the real one."]}, "run_times": {"this_property": ["Our DFT code, r²SCAN single point with Bader charges (12 atoms, 180 k-points): 11 s on 16 vCPUs (Intel Xeon)."]}}